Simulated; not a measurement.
{"formula": "InCr5S8", "space_group": "P1", "property": "electric field gradients and quadrupole couplings", "method": {"name": "r²SCAN", "program": "dft", "known_error": "In our tests on 74 crystals, none a known magnet or with a U, 83 quadrupole couplings lay typically 10% from the measured ones, but small ones can be far off, and in four salts with nearly degenerate d orbitals Fe's Mössbauer splittings were mostly 1.6 to 3 times too large."}, "notes": ["The gradients are for atoms at rest. Vzz is the tensor's principal value of largest size. A coupling is the size of eQVzz/h, for the isotope's tabulated quadrupole moment Q (Stone, IAEA, INDC(NDS)-0833, 2021). A site's number counts its element's sites in the structure's order.", "Spin–orbit coupling is left out, which can move the gradients at and beside In. In our tests it moved some heavy elements' by next to nothing, and Bi's in Bi₂Se₃ by over half.", "The gradients are those of the magnetic state, whose order, uneven filling of the orbitals or slight distortion can give a site a gradient or an asymmetry that the structure's symmetry forbids. Where it makes a site's atoms differ, the largest is given. An NQR line leaves out the hyperfine field of that order, which would split it.", "The remaining notes are on the crystal's structure and ground state.", "r²SCAN can choose the wrong magnetic order, or give one to a crystal that really has none."], "caution": "Some of these results are doubtful; see the notes after them.", "structure": {"cell": {"a": 3.415, "b": 8.715, "c": 9.117, "alpha": 75.19, "beta": 79.32, "gamma": 89.78}, "sites": [["In", "1a", 0, 0, 0], ["Cr", "1a", 0.2699, 0.4996, 0.9998], ["Cr", "1a", 0.5504, 0.1656, 0.411], ["Cr", "1a", 0.5953, 0.5172, 0.3166], ["Cr", "1a", 0.9054, 0.482, 0.6835], ["Cr", "1a", 0.9489, 0.8335, 0.589], ["S", "1a", 0.0134, 0.3421, 0.4802], ["S", "1a", 0.086, 0.0107, 0.3397], ["S", "1a", 0.1656, 0.6711, 0.1706], ["S", "1a", 0.3355, 0.3279, 0.8293], ["S", "1a", 0.4127, 0.9886, 0.6603], ["S", "1a", 0.486, 0.657, 0.5198], ["S", "1a", 0.6924, 0.3446, 0.1524], ["S", "1a", 0.8405, 0.6546, 0.8474]], "relaxed_in": "r²SCAN", "starting_structure": "a calculated one from the Materials Project"}, "values": {"sites": {"In": {"Vzz_1e21_V_per_m2": 4.56, "asymmetry": 0.55, "Vzz_axis": "at 81° to its shortest bond (to S)", "isotope": "115In", "quadrupole_coupling_size_MHz": 85.1, "highest_NQR_line_MHz": 13.8}, "Cr1": {"Vzz_1e21_V_per_m2": -1.54, "asymmetry": 0.37, "isotope": "53Cr", "quadrupole_coupling_size_MHz": 5.59, "highest_NQR_line_MHz": 2.86}, "Cr2": {"Vzz_1e21_V_per_m2": 1.12, "asymmetry": 0.62, "isotope": "53Cr", "quadrupole_coupling_size_MHz": 4.07, "highest_NQR_line_MHz": 2.16}, "Cr3": {"Vzz_1e21_V_per_m2": 0.96, "asymmetry": 0.61, "isotope": "53Cr", "quadrupole_coupling_size_MHz": 3.49, "highest_NQR_line_MHz": 1.85}, "Cr4": {"Vzz_1e21_V_per_m2": 0.8, "asymmetry": 0.89, "isotope": "53Cr", "quadrupole_coupling_size_MHz": 2.9, "highest_NQR_line_MHz": 1.63}, "Cr5": {"Vzz_1e21_V_per_m2": 0.95, "asymmetry": 0.96, "isotope": "53Cr", "quadrupole_coupling_size_MHz": 3.45, "highest_NQR_line_MHz": 1.97}, "S1": {"Vzz_1e21_V_per_m2": -2.2, "asymmetry": 0.09, "isotope": "33S", "quadrupole_coupling_size_MHz": 3.69, "highest_NQR_line_MHz": 1.85}, "S2": {"Vzz_1e21_V_per_m2": -1.63, "asymmetry": 0.54, "isotope": "33S", "quadrupole_coupling_size_MHz": 2.73, "highest_NQR_line_MHz": 1.43}, "S3": {"Vzz_1e21_V_per_m2": -1.46, "asymmetry": 1.0, "isotope": "33S", "quadrupole_coupling_size_MHz": 2.45, "highest_NQR_line_MHz": 1.41}, "S4": {"Vzz_1e21_V_per_m2": 1.5, "asymmetry": 0.95, "isotope": "33S", "quadrupole_coupling_size_MHz": 2.53, "highest_NQR_line_MHz": 1.44}, "S5": {"Vzz_1e21_V_per_m2": -1.52, "asymmetry": 0.73, "isotope": "33S", "quadrupole_coupling_size_MHz": 2.55, "highest_NQR_line_MHz": 1.38}, "S6": {"Vzz_1e21_V_per_m2": -2.21, "asymmetry": 0.06, "isotope": "33S", "quadrupole_coupling_size_MHz": 3.71, "highest_NQR_line_MHz": 1.86}, "S7": {"Vzz_1e21_V_per_m2": 2.66, "asymmetry": 0.22, "isotope": "33S", "quadrupole_coupling_size_MHz": 4.47, "highest_NQR_line_MHz": 2.25}, "S8": {"Vzz_1e21_V_per_m2": 2.58, "asymmetry": 0.21, "isotope": "33S", "quadrupole_coupling_size_MHz": 4.34, "highest_NQR_line_MHz": 2.18}}}, "ground_state": {"method": "r²SCAN", "program": "dft", "energy_above_hull_meV_per_atom": 0, "magnetic_order": "antiferromagnetic"}, "notes_on_the_results": {"notes": ["By Löwdin's projections, In's p orbital along the axis of Vzz holds 0.30 electrons, and the two across it 0.39 each on average. These counts move charge from anions to cations, so they compare only between sites with like neighbours, and to about 0.03 electron. In our tests an imbalance of under 0.2 electron followed the gradient poorly.", "Where the asymmetry is near 1, Vzz's sign and axis say little.", "The remaining notes are on the crystal's structure and ground state.", "The crystal's structure is within 0.1 Å of space group C2.", "The crystal's relaxation began in space group Cm with 14 atoms in the primitive cell, and didn't keep that symmetry.", "In rougher runs, whose k-points may differ, another magnetic order lies only 1.4 meV per Cr above the one that is given, and has a gap in r²SCAN that is about 0.4 eV narrower.", "Without a U, the gap in r²SCAN of a compound with moments on an open d shell can be several times too narrow."]}, "run_times": {"this_property": ["r²SCAN single point with electric field gradients (28 atoms, 96 k-points, spin-polarised): 2.3 min on 16 vCPUs (AMD EPYC).", "r²SCAN single point (28 atoms, 96 k-points, spin-polarised): 2.7 min on 16 vCPUs (AMD EPYC).", "Together these used 81 vCPU-minutes."]}}